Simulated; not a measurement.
{"material": "amorphous SiO₂/largely crystalline HfO₂ with an oxide layer of 75% Sr and 25% Pr", "family": "dipole layers between amorphous silica and largely crystalline hafnia", "design": {"dopant": "Sr", "codopant": "Pr", "share": 25}, "added_cations_1e14_per_cm2": {"Pr": 1.81, "Sr": 5.44}, "method": "Learned potentials made this structure. NEP89 quenched the two films, and PET-MAD relaxed them, and then, with every mass set to 25 u, melted the middle of the stack at 5000 K, held it at 3200 K for 4.5 ps, cooled it to 1400 K in 9 ps and then to 100 K, and relaxed it. r²SCAN in our DFT code at 500 eV (PAW, Γ point, dipole correction) then relaxed it for up to 12 steps, towards 0.12 eV/Å. Atoms tagged 0 stayed where the potentials put them, and those tagged 2 moved as one body. The undoped stacks' and crystalline oxides' values were calculated beforehand in our DFT code, with the same PAW files. A threshold shift is the vacuum step of a blank, which is the same stack with a layer of HfO₂, less this stack's. The learned potential is poor for open 4f shells, so it melted La in place of Pr, and only the DFT relaxation tells the two apart. There Pr is trivalent, with its 4f electrons held in the core, so their levels are left out of the gap.", "check_against_measurements": "This method missed its check: for six elements, differences between mean shifts were 0.32 V off, where 0.25 was allowed and predicting no change gives 0.44. That supports a large change's direction, and not its size. The other quantities are unchecked. No measured shift was compared for Pr. Measured with Sr alone, in other stacks: the most negative of five caps of unknown dose (Kirsch et al., Applied Physics Letters, 2008), whose shifts were 0.25 to 0.6 V in size (Sivasubramani et al., VLSI Symposium 2007).", "limits": "There is no silicon channel, gate metal or fixed charge, and the layer was put at the interface by hand. The potentials have no explicit long-range electrostatics. PET-MAD's energies favour large dipoles more than r²SCAN's do, so it probably exaggerates differences between layers. The slab's free faces can set its gap. The melt's height is fixed by an assumed volume for each oxide, which the added thickness mostly repeats.", "note": "This is one small glass. Its step scatters from glass to glass by 0.6 to 1.2 V, depending on the layer, so only the mean of many is a prediction. A state's shares are as our DFT code divides it among the atoms, and another division would give other shares.", "caution": "Some of these results are doubtful; see the notes after them.", "zero_of_the_shifts": "The blank only adds HfO₂ to HfO₂, which should shift nothing, yet its vacuum step lies 0.26 ± 0.05 V from that of the stack with no layer, for an unknown cause. So the zero of these shifts is unsure by about that much, and those from the blank were mostly more negative than the measured ones.", "threshold_shift_of_all_cells_V": {"mean": -0.888, "standard_error": 0.077, "cells": 127, "mean_from_the_stack_with_no_layer": -0.621}, "r2SCAN": {"vacuum_step_hafnia_less_silica_eV": -2.119, "slab_gap_eV": 2.882, "highest_filled_state_shares": {"Si": 0.04, "O": 0.95, "Hf": 0.0, "Sr": 0.01, "Pr": 0.0}, "lowest_empty_state_shares": {"Si": 0.0, "O": 0.43, "Hf": 0.57, "Sr": 0.0, "Pr": 0.0}, "threshold_shift_V": 0.726, "largest_force_left_eV_per_angstrom": 0.187, "dopants": {"Pr": {"effective_coordination_number": 4.93, "oxygen_bond_angstrom": 2.424, "share_of_its_oxygens_on_Si": 0.54, "share_of_its_oxygens_on_Hf": 0.62}, "Sr": {"effective_coordination_number": 4.98, "oxygen_bond_angstrom": 2.536, "share_of_its_oxygens_on_Si": 0.9, "share_of_its_oxygens_on_Hf": 0.1}}, "Si_O_Si_bridges": 39, "oxygens_on_one_Si": 18, "O_O_bonds": 0}, "structure_from_the_learned_potentials": {"cell_angstrom": [10.5, 10.5, 29.0], "elements": "Si O O O O O O O O O Si Si O Si O O O O O Si O O Si Si Si O O Si O O O O O Si Si Si Si O O O Si O Si O O Si O Si O O O O O O O Si Si O O Si O Si Si O O Si O O O O O Si Hf Hf O Hf Hf O O O Hf O Hf O O O O O O O O O O O Hf Hf O O O O O O O O O O O Hf O O O Hf O Hf Hf O Hf O O Hf O Hf Hf O O Hf O O Hf O O Hf Hf O Hf O O O Hf O Hf O O Hf O Sr Pr O Sr O Sr O O O Pr O O Sr Sr O Sr", "tags": "01001000000011111010000110011010001111010101011010101011001001100001111011121212221222222221112211222112122112121211121212221112211121211112122111111111111111111", "positions_angstrom": [[1.001, 0.464, 6.197], [0.552, 9.127, 9.967], [0.733, 9.462, 5.57], [10.414, 1.648, 5.856], [2.812, 7.005, 14.855], [9.079, 9.995, 8.534], [3.467, 5.588, 7.409], [7.79, 6.24, 5.209], [2.524, 7.428, 5.584], [0.857, 7.606, 7.522], [3.625, 1.691, 6.661], [9.263, 5.832, 5.792], [1.733, 0.127, 12.265], [2.557, 5.866, 13.617], [7.361, 3.237, 12.681], [8.463, 5.696, 12.481], [8.888, 4.049, 14.65], [1.061, 4.887, 7.759], [1.577, 4.84, 18.126], [0.24, 6.236, 8.152], [2.949, 3.075, 7.147], [9.174, 3.035, 7.888], [0.988, 7.881, 5.919], [7.846, 4.664, 13.56], [3.782, 3.041, 10.547], [4.939, 6.402, 5.261], [7.831, 2.153, 5.831], [2.184, 8.318, 15.611], [0.317, 6.341, 9.758], [4.55, 7.909, 7.341], [4.732, 2.026, 9.739], [6.599, 3.22, 7.888], [0.977, 0.293, 7.803], [2.572, 4.368, 8.022], [1.127, 1.486, 11.573], [0.115, 10.386, 9.131], [3.572, 3.318, 15.056], [7.39, 9.329, 10.507], [10.41, 6.859, 5.199], [0.1, 2.316, 12.459], [3.802, 6.824, 6.376], [7.452, 2.372, 10.16], [9.294, 2.764, 6.265], [8.243, 4.693, 9.678], [5.089, 1.95, 5.993], [6.015, 9.835, 11.328], [3.092, 4.168, 9.567], [7.906, 3.385, 8.866], [2.519, 2.364, 11.268], [3.947, 0.714, 7.894], [1.886, 9.495, 14.535], [9.305, 6.053, 7.416], [0.353, 1.197, 10.128], [6.349, 5.993, 7.371], [3.502, 8.793, 16.466], [6.493, 2.531, 11.462], [7.565, 9.588, 8.865], [6.233, 4.165, 5.434], [5.613, 8.826, 12.467], [6.339, 5.727, 5.764], [6.504, 0.295, 8.639], [4.984, 0.591, 9.078], [0.919, 9.478, 13.153], [2.498, 0.951, 5.749], [7.126, 8.416, 7.846], [6.422, 2.822, 6.302], [9.533, 4.225, 5.539], [6.528, 5.368, 14.19], [5.53, 7.179, 9.619], [3.633, 4.754, 14.255], [4.735, 9.988, 10.261], [5.906, 7.376, 8.076], [1.675, 0.954, 19.86], [8.869, 0.738, 19.834], [1.774, 10.318, 18.203], [8.864, 6.913, 23.372], [5.483, 5.721, 19.412], [1.861, 8.167, 21.788], [5.259, 3.328, 18.782], [1.864, 0.192, 21.982], [3.613, 9.579, 22.271], [5.363, 8.167, 21.79], [7.278, 3.454, 18.053], [0.116, 5.763, 23.796], [3.613, 2.956, 23.743], [8.864, 5.44, 21.986], [0.113, 8.203, 23.744], [5.362, 2.916, 21.786], [7.109, 2.955, 23.742], [7.113, 8.205, 23.747], [3.615, 0.516, 23.796], [3.133, 2.196, 19.215], [10.467, 1.881, 19.586], [1.074, 5.291, 13.867], [3.614, 4.328, 22.271], [0.113, 9.578, 22.274], [8.899, 10.067, 18.128], [2.23, 3.366, 16.077], [0.114, 2.954, 23.741], [7.112, 0.516, 23.801], [1.864, 2.918, 21.786], [7.165, 6.797, 20.032], [0.163, 5.258, 20.302], [3.614, 5.765, 23.799], [5.153, 0.304, 18.056], [8.862, 8.167, 21.79], [5.365, 0.192, 21.982], [7.409, 8.368, 18.852], [9.884, 9.864, 13.361], [5.362, 5.442, 21.983], [3.751, 2.033, 14.21], [7.113, 9.578, 22.276], [6.552, 0.259, 15.013], [1.865, 6.912, 23.37], [5.1, 1.51, 19.736], [0.094, 9.838, 20.17], [6.876, 0.218, 16.836], [8.862, 0.191, 21.987], [4.014, 5.717, 17.878], [5.364, 1.663, 23.37], [0.85, 8.031, 16.493], [8.863, 1.663, 23.371], [5.363, 6.913, 23.372], [7.112, 5.766, 23.796], [9.054, 4.42, 18.062], [3.728, 9.127, 18.456], [3.639, 10.316, 20.161], [0.114, 0.515, 23.797], [1.864, 1.664, 23.37], [9.334, 7.424, 18.698], [6.83, 8.678, 17.008], [1.936, 5.947, 19.698], [7.112, 4.329, 22.271], [5.136, 7.813, 18.952], [0.114, 4.328, 22.271], [7.177, 1.774, 19.395], [7.198, 4.386, 20.096], [6.59, 5.414, 17.702], [8.831, 5.625, 19.64], [1.866, 5.442, 21.98], [0.286, 8.87, 18.278], [3.609, 8.206, 23.742], [8.862, 2.917, 21.788], [3.349, 3.8, 17.853], [2.032, 7.836, 18.984], [8.68, 1.4, 13.888], [0.216, 4.698, 15.927], [3.225, 6.265, 12.226], [5.694, 6.206, 11.73], [1.095, 8.035, 12.489], [4.366, 10.361, 14.042], [7.76, 2.045, 16.768], [3.612, 4.933, 20.19], [5.1, 3.537, 11.471], [5.252, 6.147, 15.902], [7.232, 9.818, 20.178], [6.237, 0.924, 11.913], [10.09, 4.388, 11.171], [2.472, 7.805, 10.445], [4.68, 3.64, 16.25], [9.457, 7.845, 11.409]]}, "structure_after_r2SCAN": {"cell_angstrom": [10.5, 10.5, 29.0], "elements": "Si O O O O O O O O O Si Si O Si O O O O O Si O O Si Si Si O O Si O O O O O Si Si Si Si O O O Si O Si O O Si O Si O O O O O O O Si Si O O Si O Si Si O O Si O O O O O Si Hf Hf O Hf Hf O O O Hf O Hf O O O O O O O O O O O Hf Hf O O O O O O O O O O O Hf O O O Hf O Hf Hf O Hf O O Hf O Hf Hf O O Hf O O Hf O O Hf Hf O Hf O O O Hf O Hf O O Hf O Sr Pr O Sr O Sr O O O Pr O O Sr Sr O Sr", "tags": "01001000000011111010000110011010001111010101011010101011001001100001111011121212221222222221112211222112122112121211121212221112211121211112122111111111111111111", "positions_angstrom": [[1.001, 0.464, 6.197], [0.642, 9.11, 9.938], [0.733, 9.462, 5.57], [10.414, 1.648, 5.856], [3.205, 6.879, 14.356], [9.079, 9.995, 8.534], [3.467, 5.588, 7.409], [7.79, 6.24, 5.209], [2.524, 7.428, 5.584], [0.857, 7.606, 7.522], [3.625, 1.691, 6.661], [9.263, 5.832, 5.792], [1.924, 0.112, 12.205], [2.946, 5.575, 13.355], [7.435, 3.148, 12.589], [8.833, 5.478, 12.401], [8.965, 3.793, 14.576], [1.061, 4.887, 7.759], [1.928, 4.17, 17.544], [0.24, 6.236, 8.152], [2.949, 3.075, 7.147], [9.174, 3.035, 7.888], [0.988, 7.881, 5.919], [8.061, 4.522, 13.444], [3.816, 3.058, 10.558], [4.939, 6.402, 5.261], [7.831, 2.153, 5.831], [2.494, 8.035, 15.23], [0.335, 6.3, 9.75], [4.55, 7.909, 7.341], [4.692, 1.916, 9.831], [6.599, 3.22, 7.888], [0.977, 0.293, 7.803], [2.572, 4.368, 8.022], [1.214, 1.454, 11.601], [0.134, 10.363, 9.138], [4.287, 3.068, 14.592], [7.429, 9.228, 10.473], [10.41, 6.859, 5.199], [0.223, 2.218, 12.603], [3.802, 6.824, 6.376], [7.52, 2.315, 10.107], [9.294, 2.764, 6.265], [8.166, 4.704, 9.693], [5.089, 1.95, 5.993], [6.047, 9.722, 11.261], [3.124, 4.138, 9.534], [7.906, 3.385, 8.866], [2.504, 2.459, 11.282], [3.947, 0.714, 7.894], [2.111, 9.382, 14.399], [9.305, 6.053, 7.416], [0.363, 1.178, 10.186], [6.349, 5.993, 7.371], [3.86, 8.412, 16.092], [6.528, 2.444, 11.4], [7.565, 9.588, 8.865], [6.233, 4.165, 5.434], [5.639, 8.702, 12.384], [6.339, 5.727, 5.764], [6.504, 0.295, 8.639], [4.974, 0.54, 9.077], [1.142, 9.386, 13.01], [2.498, 0.951, 5.749], [7.126, 8.416, 7.846], [6.422, 2.822, 6.302], [9.533, 4.225, 5.539], [6.803, 5.385, 13.985], [5.494, 7.183, 9.6], [4.104, 4.628, 14.115], [4.752, 9.882, 10.21], [5.906, 7.376, 8.076], [2.019, 0.474, 19.381], [9.206, 0.26, 19.317], [2.118, 9.776, 17.781], [9.2, 6.416, 22.873], [5.831, 5.185, 19.004], [2.196, 7.671, 21.289], [5.627, 2.848, 18.341], [2.2, -0.304, 21.483], [3.949, 9.083, 21.772], [5.699, 7.671, 21.291], [7.514, 2.995, 17.312], [0.452, 5.267, 23.296], [3.949, 2.46, 23.244], [9.199, 4.944, 21.487], [0.449, 7.706, 23.245], [5.697, 2.42, 21.287], [7.445, 2.459, 23.243], [7.448, 7.709, 23.248], [3.95, 0.02, 23.297], [3.508, 1.657, 18.694], [10.814, 1.372, 19.038], [1.5, 4.957, 13.696], [3.949, 3.832, 21.772], [0.449, 9.081, 21.775], [9.243, 9.54, 17.645], [2.918, 2.744, 15.528], [0.45, 2.458, 23.242], [7.448, 0.019, 23.302], [2.2, 2.421, 21.287], [7.503, 6.27, 19.649], [0.494, 4.662, 19.752], [3.95, 5.269, 23.3], [5.473, -0.228, 17.623], [9.198, 7.671, 21.291], [5.701, -0.305, 21.483], [7.727, 7.795, 18.436], [10.089, 9.706, 13.207], [5.698, 4.946, 21.484], [4.563, 1.997, 13.51], [7.449, 9.082, 21.777], [6.725, -0.278, 14.7], [2.201, 6.416, 22.871], [5.474, 1.012, 19.245], [0.414, 9.364, 19.697], [7.213, -0.338, 16.469], [9.198, -0.305, 21.488], [4.313, 5.212, 17.462], [5.7, 1.167, 22.871], [1.188, 7.619, 16.079], [9.199, 1.167, 22.872], [5.698, 6.417, 22.873], [7.447, 5.27, 23.297], [9.333, 3.809, 17.553], [3.997, 8.599, 18.087], [3.974, 9.823, 19.719], [0.45, 0.019, 23.298], [2.2, 1.168, 22.87], [9.65, 6.878, 18.246], [7.142, 8.096, 16.564], [2.273, 5.319, 19.091], [7.448, 3.832, 21.772], [5.471, 7.283, 18.466], [0.45, 3.832, 21.772], [7.529, 1.257, 18.723], [7.512, 3.854, 19.609], [6.963, 5.067, 17.307], [9.14, 5.033, 19.108], [2.202, 4.946, 21.48], [0.572, 8.336, 17.843], [3.945, 7.71, 23.242], [9.198, 2.421, 21.288], [3.804, 3.256, 17.331], [2.344, 7.262, 18.526], [8.628, 1.143, 13.653], [0.636, 3.796, 15.394], [3.457, 5.873, 11.886], [6.0, 6.012, 11.514], [1.395, 7.959, 12.345], [4.471, 10.24, 13.868], [8.118, 1.492, 16.17], [3.925, 4.36, 19.709], [5.217, 3.55, 11.344], [5.619, 6.225, 15.702], [7.561, 9.328, 19.681], [6.356, 0.806, 11.797], [10.227, 4.203, 10.942], [2.692, 7.686, 10.295], [5.355, 3.166, 15.858], [9.656, 7.751, 11.417]]}, "notes_on_the_results": {"known_limit": "Where our DFT code holds a lanthanide's 4f shell in the core, it uses pslibrary's PAW files with an added f projector. That projector was set by agreement with VASP, so a repeat in VASP isn't wholly independent. "}, "run_times": ["melt and quench of 2 cells with the learned potential PET-MAD, 64 runs (161 atoms): 2,069 to 5,123 s each on 4 vCPUs (AMD EPYC, Intel Xeon).", "r²SCAN relaxation in our DFT code, 127 runs (161 atoms): 134 to 1,292 s each on 16 vCPUs (AMD EPYC, Intel Xeon).", "HSE06 single point in our DFT code, 4 runs (161 atoms): 418 to 782 s each on 16 vCPUs (AMD EPYC, Intel Xeon)."]}